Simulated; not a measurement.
{"formula": "Y4Te5Se", "space_group": "C2/m", "property": "orbital make-up of the electronic states", "method": {"name": "r²SCAN+rVV10, with Löwdin's projections of the states", "program": "our DFT code", "known_error": "In our tests on 61 crystals, our DFT code and VASP agreed within 0.05 eV on a centre and 1 point on a share nine times in ten, but another choice of orbitals often changes a share by 10 to 60% of itself, and typically moves a centre by 0.1 eV, or by 0.3 for an early metal's d and 0.7 for a metal's p."}, "notes": ["Our DFT code projects the states on free atoms' orbitals, made orthogonal by Löwdin's method, and our own script averages over energy, so counts and shares are approximate.", "A shell's centre is the mean energy of the middle 80% of its filled states, over all its element's atoms, and its marks are the means around their 10% and 90% points. Its count includes its share of the bonds, so a formally empty shell has one too.", "Energies are from the Fermi level, and states are counted down to −17 eV. A shell may have gaps between its marks, so its centre is a mean and needn't be a level. Weight in a distant band can pull a mark far out, and the centre too.", "Densities of states are of both spins, and are converged to about 5%, except beside narrow peaks and in dips. Those at the Fermi level are averaged over about 0.1 eV, so beside a steep edge they take in its tail.", "The rest of the states lies in shells that aren't named, such as most elements' outer s, or in no orbital, as between the atoms. Most metals' empty p shells aren't projected on, so their neighbours' counts and shares take in part of that weight.", "The d shell of Y is wide enough to take in part of the neighbours' states, so its weight in the filled states and at the Fermi level can be too high.", "These states are calculated without spin–orbit coupling, which would split Se 4p and Te 5p."], "caution": "The crystal's structure or ground state is in some doubt; see the notes after the results.", "values": {"filled_shells": {"Y 4d": {"electrons_per_atom": 1.9, "centre_eV": null, "lower_mark_eV": null, "upper_mark_eV": -1.1}, "Te 5s": {"electrons_per_atom": 1.7, "centre_eV": -10.46, "lower_mark_eV": -11.1, "upper_mark_eV": -9.2}, "Te 5p": {"electrons_per_atom": 4.6, "centre_eV": -1.98, "lower_mark_eV": -3.4, "upper_mark_eV": -0.7}, "Se 4p": {"electrons_per_atom": 4.8, "centre_eV": -3.94, "lower_mark_eV": -4.6, "upper_mark_eV": -2.5}}, "states_at_the_fermi_level_per_eV_per_atom": 0.059, "mean_states_per_eV_per_atom_in_ranges_from_the_fermi_level": {"−1.5 to 0 eV": 0.66, "−0.3 to 0 eV": 0.18, "0 to 0.3 eV": 0.042, "0 to 1.5 eV": 0.14}, "shares_at_the_fermi_level_percent": {"Te 5p": 60, "Y 4d": 36, "Se 4p": 1, "the rest": 2}, "states_at_the_fermi_level_per_eV_per_atom_of_its_element": {"Y 4d": 0.053, "Te 5s": 0.0, "Te 5p": 0.071, "Se 4p": 0.006}}, "structure": {"cell": {"a": 18.716, "b": 4.279, "c": 8.593, "beta": 104.28}, "sites": [["Y", "4i", 0.1702, 0, 0.5988], ["Y", "4i", 0.4963, 0, 0.2487], ["Te", "2a", 0, 0, 0], ["Te", "4i", 0.334, 0, 0.1595], ["Te", "4i", 0.3371, 0, 0.664], ["Se", "2c", 0, 0, 0.5]], "relaxed_in": "r²SCAN+rVV10", "starting_structure": "a calculated one from the Alexandria database"}, "ground_state": {"method": "r²SCAN+rVV10", "program": "our DFT code", "energy_above_hull_meV_per_atom": 96, "magnetic_order": "none"}, "notes_on_the_results": {"notes": ["Part of Y 4d lies far down, among the s bands, which pull its lower mark down to −9.0 eV, and can pull its centre too, which comes out at −2.95 eV, so neither is given as a value.", "Within 1.5 eV of the Fermi level the density of states, per eV and atom and averaged over about 0.1 eV, is highest (1.06) at −1.10 eV. Within 1.5 eV of the Fermi level it is lowest (0.041) at +0.05 eV.", "The remaining notes are on the crystal's structure and ground state.", "The ground state's bands, in r²SCAN+rVV10, touch or overlap only slightly, and that functional can close a real gap.", "Spin–orbit coupling takes the ground state's density of states at the Fermi level from 0.06 to 0.10 per eV per atom."]}, "run_times": {"this_property": ["Our DFT code, r²SCAN+rVV10 single point with density of states (10 atoms, 405 k-points, 2,048-point k-mesh for the density of states): 99 s on 16 vCPUs (AMD EPYC)."]}}